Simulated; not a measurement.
{"formula": "Sr6SeS5", "space_group": "C2/m", "property": "point defect", "of": {"defect": "Li on Sr's site", "site": ["Sr", "8j", 0.2464, 0.3306, 0.7477]}, "method": {"name": "DD-RSH-CAM supercell at one k-point, with the atoms held where r²SCAN+rVV10 left them after a search in PBEsol, and corrected for its size", "program": "VASP 6.6.1, with our DFT code for the band gap and the permittivities, and pydefect 0.10.1 for the correction", "known_error": "Four deep acceptors' levels were 0.4 to 1.2 eV deeper than measured."}, "notes": ["This Li has no valence electron left to give once the defect's charge is −1, so at +3 the further holes are on the host's atoms. Only the nearest neighbours are listed, so longer bonds may be left out.", "The remaining notes are on the crystal's structure and ground state.", "The gap in r²SCAN+rVV10 is typically 20 to 30% too narrow, by our tests."], "caution": "Some of these results are doubtful; see the notes after them.", "values": {"host_band_gap_eV": 4.15, "stable_charges": [3, -1], "further_charges_may_be_stable": true, "transition_levels": [{"charges": "+3/-1", "above_valence_band_eV": 0.92, "below_conduction_band_eV": 3.23}]}, "structure": {"cell": {"a": 7.416, "b": 12.844, "c": 7.414, "beta": 109.48}, "sites": [["Sr", "4i", 0.2543, 0, 0.7466], ["Sr", "8j", 0.2464, 0.3306, 0.7477], ["Se", "2a", 0, 0, 0], ["S", "2d", 0, 0.5, 0.5], ["S", "4g", 0, 0.3333, 0], ["S", "4h", 0, 0.1659, 0.5]], "relaxed_in": "r²SCAN+rVV10", "starting_structure": "a calculated one from the Alexandria database"}, "ground_state": {"method": "r²SCAN+rVV10", "program": "our DFT code", "energy_above_hull_meV_per_atom": 4, "magnetic_order": "none"}, "notes_on_the_results": {"notes": ["Charges from +3 to −1 were calculated, in a supercell of 48 atoms whose images lie 11.3 Å apart. There, at one mean-value k-point, away from Γ, VASP relaxed 20 defect structures with PBEsol, and then, with r²SCAN+rVV10, the best at each charge that the defect held. A relaxation stops, often at its first step in the second functional, once it is predicted to gain under 4 meV more in the first or 8 meV in the second, and that gain is counted. One that runs out of steps may have up to 50 meV left. The size correction (after Kumagai and Oba) uses a static permittivity of 10.3. Of two sites it is on the one that is lowest at a charge of −1, by 0.01 eV in PBEsol. Its other charges were started only there, and on another site its levels may differ.", "VASP then ran DD-RSH-CAM on five of the defect's structures and on the perfect cell, with the atoms held. Those are the states that were stable in r²SCAN or might become so, and the hybrid hasn't tested any other charge. The valence-band top is the perfect cell's highest level, moved by r²SCAN's step from its k-point to the true top, and the gap of 4.1 eV is DD-RSH-CAM's by our DFT code. DD-RSH-CAM's share of exact exchange falls from 100% at short range to 23% at long range, which is the inverse of the crystal's electronic permittivity, and is half way between at 0.4 Å.", "As the Fermi level rises through the gap, the defect's charge goes from +3 to −1. (+3/−1) lies 0.92 eV above the valence-band top and 3.23 eV below the conduction-band bottom. It takes more than one electron at once (negative U), and there the charge +2 lies 0.16 eV higher, +1 lies 0.06 eV higher and 0 lies 0.24 eV higher.", "Counting from the valence-band top, the study from r²SCAN+rVV10's energies, in HSE06's gap of 3.4 eV, has (+3/0) unsettled at 0.16 eV; (0/−1) at 0.68 eV. That puts (0/−1) 2.67 eV below HSE06's conduction-band bottom. That study's energy at a charge of 0 isn't plain r²SCAN's, whose self-interaction tends to spread a carrier. The trapped hole's energy is taken from its orbital, as calculated in the same structure without that carrier.", "At a charge of −1, it has 2 S at 2.62 to 2.74 Å and 1 Se at 2.73 Å, where Sr had 5 S at 2.99 to 3.04 Å and 1 Se at 3.07 Å (of which 3 S are now 3.40 to 3.58 Å away), and lies 0.6 Å off the site. At a charge of +3, it has 3 S at 2.41 to 2.49 Å and 1 Se at 2.59 Å, where Sr had 5 S at 2.99 to 3.04 Å and 1 Se at 3.07 Å (of which 2 S are now 3.43 to 3.48 Å away), and lies 1.2 Å off the site, and one S atom has moved 2.5 Å towards the defect's site, and two S have formed a bond of 2.10 Å.", "With self-interaction taken out, the study in r²SCAN traps a hole 0.68 eV from the valence-band top, at a charge of 0. Methods can differ by half an eV or more on such a carrier, even on one structure."]}, "run_times": {"this_property": ["Our DFT code, r²SCAN DFPT permittivity and Born charges with their ground state (12 atoms, 3×3×3 k-mesh, further k-points of its own for the field's response): 16 s on 16 vCPUs (AMD EPYC).", "Our DFT code, RPA@r²SCAN dielectric matrix at one q-point with its ground state (12 atoms, 3 k-points, 1,389 empty bands, 150 eV screening cutoff): 30 s on 16 vCPUs (AMD EPYC).", "Our DFT code, DD-RSH-CAM single point (12 atoms, 3×3×3 k-mesh): 49 s on 16 vCPUs (AMD EPYC).", "Our DFT code, DD-RSH-CAM's screened stand-in single point with band energies, 2 runs (12 atoms, 3×3×3 k-mesh): 56 s (bands at 1 k-point) and 62 s (bands at 3 k-points) on 16 vCPUs (AMD EPYC).", "Our DFT code, r²SCAN single point, 2 runs (12 atoms): 9 s (3×3×3 k-mesh) and 21 s (5×5×5 k-mesh) on 4 vCPUs (AMD EPYC).", "Our DFT code, r²SCAN single point with band energies (12 atoms, 3×3×3 k-mesh, bands at 77 k-points): 9 s on 16 vCPUs (AMD EPYC).", "Our DFT code, r²SCAN single point with band energies, 2 runs (12 atoms, 3×3×3 k-mesh): 11 s (bands at 17 k-points) and 13 s (bands at 18 k-points) on 4 vCPUs (AMD EPYC).", "Our DFT code, HSE06 single point with band energies, 2 runs (12 atoms, 3×3×3 k-mesh): 45 s (bands at 3 k-points) and 54 s (bands at 1 k-point) on 16 vCPUs (AMD EPYC).", "Our DFT code, r²SCAN single point with band energies (12 atoms, 4×4×4 k-mesh, bands at 4 k-points): 11 s on 4 vCPUs (AMD EPYC).", "Our DFT code, r²SCAN DFPT Γ-point phonons, permittivity and Born charges with their ground state (12 atoms, 3×3×3 k-mesh, further k-points of its own for the field's response): 36 s on 16 vCPUs (AMD EPYC).", "pydefect, finite-size charge corrections, 36 runs: 2 s each on 4 vCPUs, summing to 72 s.", "Its runs, timed or not, include those on the perfect crystal, and the semilocal search for the defect's structures."]}}